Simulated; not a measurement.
{"formula": "Rb2PrTmS4", "space_group": "P2/m", "property": "relaxed structure and formation energy", "method": {"name": "r²SCAN+rVV10", "program": "our DFT code"}, "notes": ["A learned potential took the relaxation's first steps, and DFT finished it. No distortion of lower symmetry was looked for, except any that an order of spins or orbitals brings, so the crystal may be unstable against one.", "The hull is built from a list of measured and predicted phases of these elements, in the same method. Most of those were relaxed by a learned potential and then loosely by DFT, which in a few left the potential's cell as it was.", "A label such as Rb1 counts that element's sites, in the structure's order.", "The formation energy is relative to bcc Rb, double hcp Pr, hcp Tm (taken without spin, though weak 5d moments would lower that metal by about 25 meV per atom in r²SCAN with 4f frozen) and orthorhombic S₈.", "Our list of phases has no other structure of this formula, so none was compared.", "Pr and Tm are calculated as trivalent, with their 4f electrons held in the core, so those moments and levels are left out. Their PAW files are pslibrary's, regenerated with an added f projector that was set by agreement with VASP.", "Holding 4f in the core leaves false steps in formation energy from one lanthanide to the next. The energy above the hull mostly cancels these steps. A frozen 4f shell overstates the lanthanides' contraction. In our r²SCAN tests against measured cells, insulators' volumes were typically 2% too large with Pr or Nd and 1 to 2% too small with Dy to Tm, against 0.5% too large with Y, La or Lu. Tm's empty 4f level may really lie below the conduction band, and narrow the gap.", "The gap in r²SCAN+rVV10 is usually too narrow, unless a real 4f level lies inside it."], "structure": {"cell": {"a": 7.119, "b": 4.104, "c": 7.981, "beta": 107.24}, "sites": [["Rb", "1a", 0, 0, 0], ["Rb", "1e", 0.5, 0.5, 0], ["Pr", "1f", 0, 0.5, 0.5], ["Tm", "1g", 0.5, 0, 0.5], ["S", "2m", 0.2462, 0, 0.6987], ["S", "2n", 0.2813, 0.5, 0.3067]], "relaxed_in": "r²SCAN+rVV10", "before_relaxation": {"source": "a calculated one from the Alexandria database", "space_group": "P2/m", "cell": {"a": 7.18, "b": 4.142, "c": 8.068, "beta": 107.21}, "sites": [["Rb", "1a", 0, 0, 0], ["Rb", "1e", 0.5, 0.5, 0], ["Pr", "1f", 0, 0.5, 0.5], ["Tm", "1g", 0.5, 0, 0.5], ["S", "2m", 0.2444, 0, 0.6962], ["S", "2n", 0.2811, 0.5, 0.3086]]}}, "values": {"formation_energy_eV_per_atom": -2.136, "energy_above_hull_meV_per_atom": 14, "band_gap_eV": 2.51, "gap_is_direct": true, "least_direct_gap_eV": 2.51, "density_g_per_cm3": 4.54, "volume_Å3_per_atom": 27.84, "magnetic_order_without_4f_moments": "none", "dimensions_of_bonding": 3, "is_polar": false, "nearest_neighbours_Å": {"Tm–S": 2.73, "Pr–S": 2.86, "Rb–S": 3.27}, "neighbours": {"Rb1": "6 S (4 at 3.36 and 2 at 3.37 Å) [RbS₆ octahedron, angles 75 to 105°]", "Rb2": "6 S at 3.27 Å [RbS₆ octahedron, angles 74 to 106°]", "Pr": "6 S (4 at 2.86 and 2 at 2.87 Å) [PrS₆ octahedron, angles 84 to 96°]", "Tm": "6 S (2 at 2.73 and 4 at 2.76 Å) [TmS₆ octahedron, angles 84 to 96°]", "S1": "1 Tm at 2.73 Å, 2 Pr at 2.86 Å and 3 Rb (2 at 3.27 and 1 at 3.37 Å)", "S2": "2 Tm at 2.76 Å, 1 Pr at 2.87 Å and 3 Rb (1 at 3.27 and 2 at 3.36 Å)"}, "lowest_mixture_of_other_formulas": [{"formula": "RbPrS2", "space_group": "R-3m", "share_of_atoms": 0.5, "formation_energy_eV_per_atom": -2.118, "structure_is_from": "the Materials Project"}, {"formula": "RbTmS2", "space_group": "R-3m", "share_of_atoms": 0.5, "formation_energy_eV_per_atom": -2.182, "structure_is_from": "the Materials Project"}], "energy_above_that_mixture_meV_per_atom": 14}, "notes_on_the_results": {"notes": ["Through its 6 S, Pr shares edges with 2 Pr and 4 Tm. Through its 6 S, Tm shares edges with 4 Pr and 2 Tm. That count leaves out Rb.", "No moments survive from a start with parallel spins.", "The band gap is direct, at Γ."], "on_the_method": {"known_error": "On compounds with a large volume per atom in our tests, it missed measured formation enthalpies by 0.06 eV per atom and volumes by 1.7% on average. Its competing phases and elements may have used any of our builds. Put on one zero, their energies agreed within 0.13 meV per atom in nine of ten, but about one magnetic run in fifty ended in another state."}}, "run_times": {"relaxation_and_ground_state": ["The learned potential PET-OMat, first guess at the structure, which DFT may not use (8 atoms): 9 s on 4 vCPUs (AMD EPYC).", "Our DFT code, r²SCAN+rVV10 single point, 2 runs (8 atoms): 14 s (48 k-points, spin-polarised) and 18 s (168 k-points) on 4 vCPUs (Intel Xeon).", "Our DFT code, r²SCAN+rVV10 relaxation (8 atoms, 48 k-points, 4 steps): 14 s on 4 vCPUs (Intel Xeon).", "Our DFT code, r²SCAN+rVV10 single point with band energies (8 atoms, 48 k-points, bands at 96 k-points): 6 s on 16 vCPUs (Intel Xeon).", "Our DFT code, r²SCAN+rVV10 single point with band energies (8 atoms, 48 k-points, bands at 21 k-points): 15 s on 4 vCPUs (Intel Xeon).", "Together these used 6.3 vCPU-minutes."]}}